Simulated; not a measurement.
{"formula": "SrCuScTe3", "space_group": "P2_1/m", "property": "relaxed structure and formation energy", "method": {"name": "r²SCAN+rVV10", "program": "dft", "known_error": "On compounds with a large volume per atom in our tests, it missed measured formation enthalpies by 0.06 eV per atom and volumes by 1.7% on average. Its competing phases and elements may have used any of our builds. Put on one zero, their energies agreed within 0.13 meV per atom in nine of ten, but about one magnetic run in fifty ended in another state."}, "notes": ["A learned potential took the relaxation's first steps, and DFT finished it. No distortion of lower symmetry was looked for, except any that an order of spins or orbitals brings, so the crystal may be unstable against one.", "The values with spin–orbit coupling rest on a further run, with no atom moved. All the others leave it out.", "The hull is built from a list of measured and predicted phases of these elements, in the same method. Most of those were relaxed by a learned potential and then loosely by DFT, which in a few left the potential's cell as it was.", "In our tests the cohesive energies of 22 transition metals missed by 0.4 eV per atom on average, and a compound carries its elements' errors in proportion.", "A label such as Te1 counts that element's sites, in the structure's order.", "r²SCAN+rVV10 puts Cu's and Ag's filled d levels too high, so such a compound's gap is typically 0.6 to 1.1 eV too narrow, and can close."], "caution": "Some of these results are doubtful; see the notes after them.", "structure": {"cell": {"a": 8.758, "b": 4.228, "c": 9.544, "beta": 104.71}, "sites": [["Sr", "2e", 0.1927, 0.25, 0.2511], ["Cu", "2e", 0.0728, 0.25, 0.5781], ["Sc", "2e", 0.6751, 0.25, 0.1606], ["Te", "2e", 0.1039, 0.25, 0.8647], ["Te", "2e", 0.5575, 0.25, 0.8408], ["Te", "2e", 0.7626, 0.25, 0.472]], "relaxed_in": "r²SCAN+rVV10", "before_relaxation": {"source": "a calculated one from the Alexandria database", "space_group": "P2_1/m", "cell": {"a": 8.826, "b": 4.259, "c": 9.653, "beta": 104.82}, "sites": [["Sr", "2e", 0.1925, 0.25, 0.2522], ["Cu", "2e", 0.0739, 0.25, 0.5797], ["Sc", "2e", 0.6753, 0.25, 0.1616], ["Te", "2e", 0.1044, 0.25, 0.8651], ["Te", "2e", 0.5579, 0.25, 0.8427], ["Te", "2e", 0.7619, 0.25, 0.4717]]}}, "values": {"formation_energy_eV_per_atom": -1.304, "energy_above_hull_meV_per_atom": 0, "cohesive_energy_eV_per_atom": 4.27, "band_gap_eV": 0.36, "gap_is_direct": true, "least_direct_gap_eV": 0.36, "density_g_per_cm3": 5.62, "volume_Å3_per_atom": 28.49, "magnetic_order": "none", "formation_energy_with_spin_orbit_eV_per_atom": -1.295, "band_gap_with_spin_orbit_eV": 0.26, "least_direct_gap_with_spin_orbit_eV": 0.26, "dimensions_of_bonding": 3, "is_polar": false, "nearest_neighbours_Å": {"Cu–Te": 2.65, "Sc–Te": 2.87, "Sr–Te": 3.31}, "neighbours": {"Sr": "7 Te at 3.31 to 3.57 Å and 1 Cu at 3.54 Å", "Cu": "4 Te (1 at 2.65, 2 at 2.67 and 1 at 2.68 Å) and 2 Cu at 2.71 Å [CuTe₄ tetrahedron, angles 103 to 119°]", "Sc": "6 Te at 2.87 to 2.96 Å [ScTe₆ octahedron, angles 86 to 94°]", "Te1": "1 Cu at 2.68 Å, 2 Sc at 2.92 Å and 3 Sr (2 at 3.31 and 1 at 3.57 Å)", "Te2": "3 Sc (2 at 2.93 and 1 at 2.96 Å) and 2 Sr at 3.32 Å", "Te3": "3 Cu (1 at 2.65 and 2 at 2.67 Å), 1 Sc at 2.87 Å and 2 Sr at 3.33 Å"}, "shortest_distances_of_other_pairs_Å": {"Cu–Sc": 3.57}, "lowest_mixture_of_other_formulas": [{"formula": "SrSc2Te4", "space_group": "Pnma", "share_of_atoms": 0.583, "formation_energy_eV_per_atom": -1.62, "structure_is_from": "the Materials Project"}, {"formula": "Cu7Te4", "space_group": "P-3m1", "share_of_atoms": 0.229, "formation_energy_eV_per_atom": -0.071, "structure_is_from": "OQMD"}, {"formula": "SrTe", "space_group": "Fm-3m", "share_of_atoms": 0.167, "formation_energy_eV_per_atom": -2.04, "structure_is_from": "the Materials Project"}, {"formula": "Cu", "share_of_atoms": 0.021}], "energy_above_that_mixture_meV_per_atom": -3}, "notes_on_the_results": {"notes": ["With a gap as narrow as this crystal's, r²SCAN+rVV10 can put the wrong valley lowest, as it does in Ge.", "Through its 7 Te, Sr shares faces with 2 Sr, edges with 2 Sr, 3 Cu and 4 Sc, and corners with 3 Cu and 6 Sc. Through its 4 Te, Cu shares edges with 3 Sr, 2 Cu and 2 Sc, and corners with 3 Sr, 2 Cu (Cu–Te–Cu 105°) and 1 Sc. Through its 6 Te, Sc shares edges with 4 Sr, 2 Cu and 4 Sc, and corners with 6 Sr and 1 Cu.", "The formation energy is relative to fcc Sr (ferromagnetic in r²SCAN+rVV10, unlike the real metal; the moments lower that metal by about 8 meV per Sr atom), fcc Cu, hcp Sc (ferromagnetic in r²SCAN+rVV10, unlike the real metal; the moments lower that metal by about 40 meV per Sc atom) and trigonal Te.", "Another structure of this formula, one from our own calculations in space group Cmcm, lies 4 meV per atom below the crystal, which counts as a tie, and its volume is about 4% smaller.", "No moments survive from a start with parallel spins.", "The band gap is direct, at Γ.", "Spin–orbit coupling changes the gap by at most a third, and on average narrows the direct gaps by under a third of the least one, so the bands are taken not to be inverted by it."]}, "run_times": {"relaxation_and_ground_state": ["The learned potential PET-MAD, first guess at the structure, which DFT may not use (12 atoms): 16 s on 4 vCPUs (Intel Xeon).", "r²SCAN+rVV10 single point, 4 runs (12 atoms): from 15 s (36 k-points) to 26 s (30 k-points, spin-polarised) on 4 vCPUs (AMD EPYC), summing to 79 s.", "r²SCAN+rVV10 single point, 2 runs (12 atoms): 9 s (120 k-points) and 12 s (144 k-points) on 16 vCPUs (AMD EPYC).", "r²SCAN+rVV10 relaxation (12 atoms, 60 k-points, 5 steps): 16 s on 16 vCPUs (AMD EPYC).", "r²SCAN+rVV10 single point with band energies (12 atoms, 72 k-points, bands at 136 k-points): 22 s on 16 vCPUs (AMD EPYC).", "r²SCAN+rVV10 single point with band energies (12 atoms, 72 k-points, bands at 5 k-points): 18 s on 4 vCPUs (AMD EPYC).", "r²SCAN+rVV10+SOC single point with band energies, 2 runs (12 atoms, 36 k-points): 18 s (bands at 11 k-points) and 23 s (with a search for the band edges over many further k-points) on 16 vCPUs (AMD EPYC).", "Together these used 34 vCPU-minutes."]}}